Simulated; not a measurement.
{"formula": "InHfIrO6", "space_group": "P4_2nm", "property": "band gap and magnetic moments under pressure", "method": {"name": "r²SCAN, from cells of slightly less and more volume with the shape and atoms relaxed, at 0 K", "program": "dft", "known_error": "In our tests of r²SCAN on nine mostly stiff crystals without moments, the gap's dE/d ln V was on average 1.0 eV from the measured one and its dE/dP 7 meV per GPa, though a soft crystal's error per GPa can be many times that, and those tests say nothing of a magnet's slopes."}, "notes": ["The slopes leave out spin–orbit coupling, which can change them.", "The remaining notes are on the crystal's structure and ground state.", "The magnetic orders were compared without spin–orbit coupling, which is strong on Ir, and can change which is lowest.", "r²SCAN can choose the wrong magnetic order, or give one to a crystal that really has none."], "caution": "Some of these results are doubtful; see the notes after them.", "values": {"gap_slope_with_pressure_meV_per_GPa": -0.5, "gap_slope_with_log_volume_eV": 0.1, "least_direct_gap_slope_with_log_volume_eV": -0.12, "log_moment_slope_with_log_volume": 0.15, "hydrostatic_bulk_modulus_GPa": 216}, "structure": {"cell": {"a": 4.748, "c": 9.675}, "sites": [["In", "2a", 0, 0, 0], ["Hf", "2a", 0, 0, 0.334], ["Ir", "2a", 0, 0, 0.6665], ["O", "4c", 0.1851, 0.1851, 0.5052], ["O", "4c", 0.1928, 0.1928, 0.8207], ["O", "4c", 0.2137, 0.2137, 0.173]], "relaxed_in": "r²SCAN", "starting_structure": "a calculated one from the Alexandria database"}, "ground_state": {"method": "r²SCAN", "program": "dft", "energy_above_hull_meV_per_atom": 71, "band_gap_eV": 0.57, "band_gap_with_spin_orbit_eV": 0.57, "magnetic_order": "antiferromagnetic"}, "notes_on_the_results": {"notes": ["With 2% less and more volume (steps of 0.02 in ln V), and the shape and atoms relaxed, in the same magnetic order, the pressure changes by +4.52 and −4.12 GPa, which is a bulk modulus of 216 GPa. Each 1% of volume changes a by 0.40% and c by 0.20%.", "The r²SCAN gap changes by −3 meV when squeezed and by +1 meV when stretched, so dE/d ln V is 0.10 eV and dE/dP is −0.5 meV per GPa. The two sides differ, so that slope is rough.", "The least direct gap changes by +2 meV when squeezed and by −2 meV when stretched, so its dE/d ln V is −0.12 eV and its dE/dP is 0.6 meV per GPa.", "The integral of the spin density's size, which is 0.21 μB per atom, changes by −0.30% when squeezed and by +0.30% when stretched, so d ln m/d ln V is 0.15.", "A slope of under 1 eV in the volume is within the method's error, so even its sign is unsure.", "The remaining notes are on the crystal's structure and ground state.", "Without a U, the gap in r²SCAN of a compound with moments on an open d shell can be several times too narrow.", "By the formula's charges, its Ir has four 5d electrons, and in an octahedron spin–orbit coupling usually leaves such an ion with no moment (J = 0). So the real crystal may well have no moments on Ir, and no order of them. In our tests K₂OsBr₆ and Ba₂YIrO₆ kept their moments even with the coupling, though both are really non-magnetic (Warzanowski et al., doi:10.1103/PhysRevB.108.125120, 2023; and Hammerath et al., arXiv:1707.06027, 2017)."]}, "run_times": {"this_property": ["r²SCAN relaxation in a fixed cell, 5 runs (36 atoms, 100 k-points, spin-polarised): from 34 s (1 step) to 2.3 min (5 steps) on 16 vCPUs, summing to 5.7 min.", "r²SCAN single point with band energies, 3 runs (36 atoms, 100 k-points, spin-polarised): from 34 s (bands at 32 k-points) to 63 s (bands at 19 k-points) on 16 vCPUs, summing to 2.5 min.", "Together these used 2.2 vCPU-hours."]}}